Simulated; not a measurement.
{"formula": "Ba3ZnIn2", "space_group": "Cmmm", "property": "orbital make-up of the electronic states", "method": {"name": "r²SCAN, with Löwdin's projections of the states", "program": "our DFT code", "known_error": "In our tests on 61 crystals, our DFT code and VASP agreed within 0.05 eV on a centre and 1 point on a share nine times in ten, but another choice of orbitals often changes a share by 10 to 60% of itself, and typically moves a centre by 0.1 eV, or by 0.3 for an early metal's d and 0.7 for a metal's p."}, "notes": ["Our DFT code projects the states on free atoms' orbitals, made orthogonal by Löwdin's method, and our own script averages over energy, so counts and shares are approximate.", "A shell's centre is the mean energy of the middle 80% of its filled states, over all its element's atoms, and its marks are the means around their 10% and 90% points. Its count includes its share of the bonds, so a formally empty shell has one too.", "In our tests against measurement (in arXiv:1505.05245 and arXiv:2007.11150), r²SCAN put the d states of Zn and Cd 1.6 to 3.2 eV too high.", "Energies are from the Fermi level, and states are counted down to −17 eV. A shell may have gaps between its marks, so its centre is a mean and needn't be a level. Weight in a distant band can pull a mark far out, and the centre too.", "Densities of states are of both spins, and are converged to about 5%, except beside narrow peaks and in dips. Those at the Fermi level are averaged over about 0.1 eV, so beside a steep edge they take in its tail.", "The rest of the states lies in shells that aren't named, such as most elements' outer s, or in no orbital, as between the atoms. Most metals' empty p shells aren't projected on, so their neighbours' counts and shares take in part of that weight.", "The empty d shell of Ba is projected on for the shares, and not for the counts.", "The d shell of Ba is wide enough to take in part of the neighbours' states, so its weight at the Fermi level can be too high.", "These states are calculated without spin–orbit coupling, which would split Ba 5p and In 5p."], "values": {"filled_shells": {"Ba 5p": {"electrons_per_atom": 6.0, "centre_eV": -14.13, "lower_mark_eV": -14.5, "upper_mark_eV": -13.9}, "Zn 3d": {"electrons_per_atom": 10.0, "centre_eV": -7.34, "lower_mark_eV": -7.4, "upper_mark_eV": -7.3}, "In 5s": {"electrons_per_atom": 1.7, "centre_eV": -5.01, "lower_mark_eV": -5.8, "upper_mark_eV": -3.4}, "In 5p": {"electrons_per_atom": 2.7, "centre_eV": -1.04, "lower_mark_eV": -4.9, "upper_mark_eV": -0.3}}, "states_at_the_fermi_level_per_eV_per_atom": 0.78, "mean_states_per_eV_per_atom_in_ranges_from_the_fermi_level": {"−1.5 to 0 eV": 0.8, "−0.3 to 0 eV": 0.63, "0 to 0.3 eV": 0.81, "0 to 1.5 eV": 0.69}, "shares_at_the_fermi_level_percent": {"Ba 5d": 44, "In 5p": 36, "In 5s": 2, "the rest": 18}, "states_at_the_fermi_level_per_eV_per_atom_of_its_element": {"Ba 5d": 0.69, "Zn 3d": 0.004, "In 5s": 0.048, "In 5p": 0.85}}, "structure": {"cell": {"a": 5.942, "b": 17.859, "c": 4.193}, "sites": [["Ba", "2a", 0, 0, 0], ["Ba", "4i", 0, 0.3409, 0], ["Zn", "2c", 0.5, 0, 0.5], ["In", "4j", 0, 0.1752, 0.5]], "relaxed_in": "r²SCAN", "starting_structure": "a calculated one from the Alexandria database"}, "ground_state": {"method": "r²SCAN", "program": "our DFT code", "energy_above_hull_meV_per_atom": 59, "magnetic_order": "none"}, "notes_on_the_results": {"notes": ["Within 1.5 eV of the Fermi level the density of states, per eV and atom and averaged over about 0.1 eV, is highest (1.17) at −1.05 eV. It stays above half of that from −1.38 to −0.28 eV. Within 1.5 eV of the Fermi level it is lowest (0.44) at the lower end of that range."]}, "run_times": {"this_property": ["Our DFT code, r²SCAN single point with density of states, 2 runs (6 atoms, 441 k-points, 2,304-point k-mesh for the density of states): 30 to 32 s each on 16 vCPUs (AMD EPYC).", "Of these, the runs added for the analysis of the shells (methods run: r²SCAN) used 8.5 vCPU-minutes.", "Of these, the runs added for the analysis of the Fermi level (methods run: r²SCAN) used 8.0 vCPU-minutes.", "A calculation may also rest on runs that weren't added for it."]}}